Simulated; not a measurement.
{"material": "P6₃/mmc Sc₂O₂S(0001) on R-3c GaF₃(0001)", "family": "junctions of semiconductors and insulators", "design": {"substrate": "GaF3", "film": "Sc2O2S", "fit": 1}, "method": "One abrupt interface between two stoichiometric slabs in vacuum, at 0 K, with the film strained to the substrate. Indices are on the axes of each space group's standard setting. Each crystal was relaxed beforehand in r²SCAN+rVV10 in VASP. The learned potential PET-MAD ranked its faces and endings, and with D3 chose the arrangement, and but for magnetic metals and some other magnets set the film's thinning and inner displacements and each slab's far face, which DFT holds as they are. r²SCAN+rVV10 in our DFT code (PAW, 480 eV, dipole correction) relaxed up to 6 Å on each side of the interface, and the same atoms of each slab alone, for up to three pairs of endings. The values are those of the pair with the highest work of separation less the cost of its two cuts, which is the potential's less what the bare slabs gain in DFT. That pair's bare substrate is then looked up in a table, made once beforehand, of the slabs that this library's calculations relaxed for the same cut of that face. The lowest in the same cell and on the same k-mesh is taken, unless one on another mesh, or in a smaller cell that tiles this one, is clearly lower. Any with more paired anions is passed over. The table's slab is run as it stands, in this cell and on this k-mesh, and here it's 0.21 J/m² lower than the search's own. So the work of separation, the substrate's bare levels and the dipole are that slab's. The bare film is the search's own, and may not be its lowest. The field that carries the joined cell's band edges to the interface is still fitted with the search's own slab. Band edges are those of the unstrained bulk crystals in HSE06, plus any spin–orbit shift, lined up by the atoms' potentials in each slab's middle, and followed to the interface along any field there. The spin–orbit shifts of GaF₃ are from r²SCAN in VASP.", "check_against_measurements": {"summary": "The valence offsets were compared with published measurements on 103 pairs, whatever face was measured, and the conduction offsets on 40, many of them derived from measured gaps. They were 0.91 and 0.93 eV off (root mean square). Half of the valence offsets were within 0.38 eV, but 19 missed by over 1 eV, and the worst by 3.9 eV. Sorted afterwards, those with a face that is said to be made neutral by a partly filled plane, or with a warning of a field, did no better than predicting no change, and those with a gap of over 6 eV were about 1.2 eV off. The work and the dipole are unchecked. About a fifth of the library was added after this comparison: most of its magnets, ordered alloys and semimetals, every crystal of over 24 atoms, and those with Pr, Nd or a noble gas.", "properties": {"valence offset": {"bar": "missed, with a mean error in a change of 0.92 eV, against a bar of 0.35 and 1.76 for predicting no change", "least_change_taken_as_resolved": "0.95 eV"}, "conduction offset": {"bar": "missed, with a mean error in a change of 0.70 eV, against a bar of 0.35 and 1.42 for predicting no change", "least_change_taken_as_resolved": "0.95 eV"}}}, "known_limit": "Our DFT code often warns that a k-mesh, which is shifted off Γ, lacks the crystal's symmetry. For 107 bulk crystals with that warning, the HSE06 gaps were within 0.1 eV of VASP's. Its effect on the slabs is untested.", "warnings": ["Nothing tests how far the two crystals would react in time, or whether this interface could be grown. Other faces, endings or oxygen contents can give very different values."], "caution": "Some of these results are doubtful; see the notes after them.", "substrate": {"formula": "GaF3", "space_group": "R-3c", "lattice_lengths_A": [4.829, 4.829, 13.186], "face": "(0001)", "cells_in_the_ending": 2, "outer_planes_before_relaxing": "F₃, Ga₂ at 1.1 Å, F₆ at 2.2 Å", "on_the_relaxed_bare_face": "each element's outermost atom lies at a depth of 0.0 Å for F and 1.5 Å for Ga", "hse06_gap_eV": 7.76, "r2scan_rvv10_gap_without_spin_orbit_coupling_eV": 6.19, "spin_orbit_coupling_included": true, "bare_ionisation_energy_eV": 13.51, "bare_electron_affinity_eV": 5.75}, "film": {"formula": "Sc2O2S", "space_group": "P6_3/mmc", "lattice_lengths_A": [3.527, 3.527, 12.538], "face": "(0001)", "cells_in_the_ending": 1, "outer_planes_before_relaxing": "O, Sc at 0.5 Å, S at 2.3 Å", "on_the_relaxed_bare_face": "each element's outermost atom lies at a depth of 0.0 Å for O, 0.5 Å for Sc and 2.3 Å for S", "note": "The lattice lengths are the unstrained crystal's, and the bare levels the strained film's.", "hse06_gap_eV": 3.24, "r2scan_rvv10_gap_without_spin_orbit_coupling_eV": 2.39, "spin_orbit_coupling_included": false, "bare_ionisation_energy_eV": 5.87, "bare_electron_affinity_eV": 2.63}, "fit": "7 cells of Sc₂O₂S(0001) on 4 of GaF₃(0001), with [1-540] along [1-210], in 80.8 Å² and 249 atoms; the film is strained by +3.5% and +3.5% in the plane and −2.3% along its normal", "values": {"valence_offset_eV": 5.55, "conduction_offset_eV": 1.04, "work_of_separation_J_per_m2": 1.19, "shortest_distance_across_A": 1.8, "interface_dipole_eV": -2.09, "alignment": "staggered (type II), with the lower conduction edge in GaF₃ and the higher valence edge in Sc₂O₂S"}, "standard_errors": {}, "definitions": {"valence_offset_eV": "The film's valence edge less the substrate's.", "conduction_offset_eV": "The film's conduction edge less the substrate's.", "work_of_separation_J_per_m2": "The energy to part the interface into two relaxed slabs, with the film still strained.", "shortest_distance_across_A": "The shortest distance between an atom of the substrate and one of the film.", "interface_dipole_eV": "How far joining raises the film's levels against the substrate's, from where a common vacuum level puts them."}, "search": ["the learned potential PET-MAD, with D3's dispersion, relaxed 64 placings of 2 pairs of endings, and has a work of separation of 1.51 J/m² for this one, against its own bare slabs", "GaF₃(0001) is made neutral by a partly filled outer plane, and ends, before relaxing and in 2 cells of its face, in F₃, Ga₂ at 1.1 Å, F₆ at 2.2 Å", "Sc₂O₂S ends, before relaxing and in one cell of its face, in O, Sc at 0.5 Å, S at 2.3 Å"], "other_endings": ["with GaF₃ ending in F, Ga at 1.1 Å, F₅ at 2.2 Å, the search's own cells rank 0.17 J/m² behind in the same DFT, and that pair was taken no further"], "bonding": "shortest distance across 1.80 Å (O–Ga, the film's atom first); contacts within 1.17 times their covalent radii and 0.7 Å of both atoms' shortest: O–Ga 2.5 per nm² at 1.80–1.82 Å, Sc–F 7.4 per nm² at 2.09–2.25 Å", "structure": {"cell_A": [[-9.658, 0.0, 0.0], [4.829, -8.364, 0.0], [0.0, 0.0, 51.84]], "symbols": "F F F Ga Ga F F F F F F Ga Ga F F F F F F Ga Ga F F F F F F Ga Ga F F F F F F Ga Ga F F F F F F Ga Ga F F F F F F Ga Ga F F F F F F Ga Ga F F F F F F Ga Ga F F F F F F Ga Ga F F F F F F Ga Ga F F F F F F Ga Ga F F F F F F Ga Ga F F F F F F Ga Ga F F F F F F Ga Ga F F F F F F Ga Ga F F F F F F Ga Ga F F F F F F Ga Ga F F F O Sc S Sc O O Sc S Sc O O Sc S Sc O O Sc S Sc O O Sc S Sc O O Sc S Sc O O Sc S Sc O O Sc S Sc O O Sc S Sc O O Sc S Sc O O Sc S Sc O O Sc S Sc O O Sc S Sc O O Sc S Sc O O Sc S Sc O O Sc S Sc O O Sc S Sc O O Sc S Sc O O Sc S Sc O O Sc S Sc O O Sc S Sc O", "substrate_atoms": 144, "positions_from_the_learned_potential_A": [[-3.82, -3.09, 7.0], [0.06, -2.41, 6.79], [-4.21, -7.08, 7.38], [-2.65, -7.05, 8.18], [0.11, -2.75, 8.45], [-0.93, -1.52, 9.35], [-0.62, -4.23, 9.23], [-3.39, -2.65, 9.45], [-3.24, -5.72, 9.43], [-5.48, -4.32, 9.34], [3.97, -6.91, 9.53], [-0.06, -5.63, 10.48], [-4.75, -5.56, 10.53], [-1.54, -5.42, 11.61], [-1.74, -2.8, 11.58], [0.88, -4.37, 11.55], [-6.33, -5.43, 11.59], [-4.16, -6.98, 11.62], [-3.94, -4.28, 11.62], [-2.41, -4.17, 12.71], [2.41, -4.19, 12.69], [1.54, -2.92, 13.79], [-0.66, -1.39, 13.79], [-0.88, -4.05, 13.79], [-3.29, -2.92, 13.79], [-3.07, -5.58, 13.79], [-5.71, -4.05, 13.79], [0.0, -2.79, 14.89], [-2.41, -6.97, 14.89], [-1.54, -2.66, 15.99], [0.66, -4.18, 15.99], [-6.37, -5.7, 15.99], [-3.95, -6.84, 15.99], [-4.17, -4.18, 15.99], [-1.54, -5.7, 15.99], [0.0, -5.58, 17.09], [-4.83, -5.58, 17.09], [-5.71, -4.31, 18.19], [-5.49, -6.97, 18.19], [-0.88, -1.27, 18.19], [-0.88, -4.31, 18.19], [-3.07, -2.79, 18.19], [-3.29, -5.45, 18.19], [-7.24, -4.18, 19.28], [-2.41, -4.18, 19.28], [0.88, -4.05, 20.38], [0.66, -1.39, 20.38], [-3.95, -7.1, 20.38], [-3.95, -4.05, 20.38], [-1.76, -5.58, 20.38], [-1.54, -2.92, 20.38], [0.01, -2.79, 21.45], [-4.83, -2.79, 21.44], [-3.26, -5.64, 22.54], [-5.53, -4.16, 22.57], [3.96, -6.87, 22.55], [-0.93, -1.57, 22.58], [-0.66, -4.17, 22.57], [-3.34, -2.7, 22.64], [-4.8, -5.56, 23.56], [-0.04, -5.55, 23.7], [-6.32, -5.58, 24.72], [-4.05, -6.95, 24.63], [-4.08, -4.27, 24.77], [-1.47, -5.22, 24.9], [-1.82, -2.72, 24.95], [0.95, -4.2, 24.61], [2.47, -4.29, 25.7], [-2.65, -4.12, 25.95], [-2.97, -5.76, 26.78], [-5.87, -4.01, 26.97], [1.37, -5.18, 26.82], [-1.4, -7.27, 7.0], [2.48, -6.6, 6.79], [-6.63, -2.89, 7.38], [-5.06, -2.87, 8.18], [2.52, -6.93, 8.45], [1.49, -5.7, 9.35], [-3.04, -0.05, 9.23], [-0.98, -6.83, 9.45], [-5.66, -1.54, 9.43], [-7.89, -0.14, 9.34], [1.56, -2.72, 9.53], [-2.48, -1.45, 10.48], [-7.17, -1.38, 10.53], [-3.96, -1.24, 11.61], [0.67, -6.98, 11.58], [-1.54, -0.18, 11.55], [-8.75, -1.25, 11.59], [-6.57, -2.79, 11.62], [-6.36, -0.1, 11.62], [0.0, -8.35, 12.71], [-0.01, -0.01, 12.69], [3.95, -7.1, 13.79], [1.76, -5.58, 13.79], [1.54, -8.24, 13.79], [-0.88, -7.1, 13.79], [-5.49, -1.39, 13.79], [-3.29, -8.24, 13.79], [2.41, -6.97, 14.89], [-4.83, -2.79, 14.89], [0.88, -6.84, 15.99], [3.07, -8.36, 15.99], [-8.78, -1.52, 15.99], [-6.37, -2.66, 15.99], [-1.76, -8.36, 15.99], [-3.95, -1.52, 15.99], [-2.41, -1.39, 17.09], [-7.24, -1.39, 17.09], [-8.12, -0.13, 18.19], [-7.9, -2.79, 18.19], [1.54, -5.45, 18.19], [-3.29, -0.13, 18.19], [-0.66, -6.97, 18.19], [-5.71, -1.27, 18.19], [-4.83, -8.36, 19.28], [-4.83, -0.0, 19.28], [3.29, -8.24, 20.38], [3.07, -5.58, 20.38], [-6.37, -2.92, 20.38], [-1.54, -8.24, 20.38], [-4.17, -1.39, 20.38], [0.88, -7.1, 20.38], [2.4, -6.98, 21.46], [-2.4, -6.96, 21.44], [-5.65, -1.52, 22.62], [-3.03, -8.34, 22.55], [-8.07, -2.65, 22.51], [1.51, -5.79, 22.64], [-3.08, -0.01, 22.63], [-0.93, -6.82, 22.65], [-7.22, -1.38, 23.61], [-2.44, -1.43, 23.67], [-8.89, -1.28, 24.48], [-6.65, -2.72, 24.87], [-6.38, -0.13, 24.82], [-3.95, -1.32, 24.93], [0.51, -6.92, 24.95], [-1.58, -0.18, 24.81], [-4.75, -8.33, 25.61], [-4.85, -0.07, 25.98], [-6.0, -1.05, 27.15], [-8.56, -0.83, 26.82], [4.09, -7.25, 26.81], [-4.15, -3.74, 45.05], [-3.46, -1.75, 44.52], [-5.53, -2.14, 42.76], [-3.46, -1.74, 41.0], [-4.15, -3.73, 40.51], [-3.46, -1.74, 38.92], [-4.15, -3.73, 38.42], [-5.53, -2.14, 36.66], [-4.15, -3.74, 34.89], [-3.46, -1.74, 34.4], [-4.17, -3.71, 32.81], [-3.46, -1.74, 32.29], [-5.49, -2.12, 30.29], [-3.11, -1.56, 28.54], [-2.95, -3.34, 27.57], [-1.39, -1.35, 45.05], [4.13, -7.72, 44.52], [2.06, -8.11, 42.76], [4.13, -7.72, 41.0], [-1.39, -1.34, 40.51], [4.13, -7.72, 38.92], [-1.39, -1.34, 38.42], [2.06, -8.12, 36.66], [-1.39, -1.35, 34.89], [4.13, -7.72, 34.4], [-1.41, -1.34, 32.83], [4.13, -7.72, 32.32], [2.05, -8.14, 30.57], [4.17, -7.61, 28.87], [-1.2, -1.25, 28.33], [-0.7, -4.93, 45.05], [-0.01, -2.94, 44.52], [-2.08, -3.33, 42.76], [-0.01, -2.94, 41.0], [-0.7, -4.93, 40.51], [-0.01, -2.94, 38.92], [-0.7, -4.93, 38.42], [-2.08, -3.34, 36.66], [-0.7, -4.93, 34.89], [-0.01, -2.94, 34.4], [-0.72, -4.94, 32.83], [-0.03, -2.94, 32.33], [-2.13, -3.35, 30.58], [-0.22, -3.04, 28.84], [-0.68, -5.0, 28.33], [-3.46, -7.32, 45.05], [-2.77, -5.33, 44.52], [-4.84, -5.72, 42.76], [-2.77, -5.33, 41.0], [-3.46, -7.32, 40.51], [-2.77, -5.33, 38.92], [-3.46, -7.32, 38.42], [-4.84, -5.73, 36.66], [-3.46, -7.32, 34.89], [-2.77, -5.33, 34.4], [-3.45, -7.31, 32.81], [-2.76, -5.33, 32.3], [-4.77, -5.6, 30.57], [-2.58, -5.5, 28.79], [-3.47, -7.38, 28.61], [-7.6, -2.54, 45.05], [-6.91, -0.55, 44.52], [-8.98, -0.94, 42.76], [-6.91, -0.55, 41.0], [-7.6, -2.54, 40.51], [-6.91, -0.55, 38.92], [-7.6, -2.54, 38.42], [-8.98, -0.95, 36.66], [-7.6, -2.54, 34.89], [-6.91, -0.55, 34.4], [-7.55, -2.54, 32.81], [-6.91, -0.54, 32.28], [-9.03, -1.0, 30.68], [-7.39, -0.8, 28.66], [-7.94, -2.77, 28.38], [2.75, -6.13, 45.05], [-6.22, -4.14, 44.52], [1.37, -4.53, 42.76], [-6.22, -4.13, 41.0], [2.75, -6.12, 40.51], [-6.22, -4.13, 38.92], [2.75, -6.12, 38.42], [1.37, -4.53, 36.66], [2.75, -6.13, 34.89], [-6.22, -4.13, 34.4], [2.77, -6.12, 32.81], [-6.21, -4.13, 32.33], [1.29, -4.54, 30.69], [-6.53, -4.11, 28.95], [2.82, -6.05, 28.66], [-4.84, -0.15, 45.05], [0.68, -6.53, 44.52], [-1.39, -6.92, 42.76], [0.68, -6.52, 41.0], [-4.84, -0.15, 40.51], [0.68, -6.52, 38.92], [-4.84, -0.15, 38.42], [-1.39, -6.92, 36.66], [-4.84, -0.15, 34.89], [0.68, -6.52, 34.4], [-4.85, -0.19, 32.8], [0.67, -6.55, 32.29], [-1.29, -7.0, 30.53], [0.88, -6.39, 28.63], [0.94, -8.16, 27.53]], "relaxed_positions_A": [[-3.82, -3.09, 7.0], [0.06, -2.41, 6.79], [-4.21, -7.08, 7.38], [-2.65, -7.05, 8.18], [0.11, -2.75, 8.45], [-0.93, -1.52, 9.35], [-0.62, -4.23, 9.23], [-3.39, -2.65, 9.45], [-3.24, -5.72, 9.43], [-5.48, -4.32, 9.34], [3.97, -6.91, 9.53], [-0.06, -5.63, 10.48], [-4.75, -5.56, 10.53], [-1.54, -5.42, 11.61], [-1.74, -2.8, 11.58], [0.88, -4.37, 11.55], [-6.33, -5.43, 11.59], [-4.16, -6.98, 11.62], [-3.94, -4.28, 11.62], [-2.41, -4.17, 12.71], [2.41, -4.19, 12.69], [1.54, -2.92, 13.79], [-0.66, -1.39, 13.79], [-0.88, -4.05, 13.79], [-3.29, -2.92, 13.79], [-3.07, -5.58, 13.79], [-5.71, -4.05, 13.79], [0.0, -2.79, 14.89], [-2.41, -6.97, 14.89], [-1.54, -2.66, 15.99], [0.66, -4.18, 15.99], [-6.37, -5.7, 15.99], [-3.95, -6.84, 15.99], [-4.17, -4.18, 15.99], [-1.54, -5.7, 15.99], [0.0, -5.58, 17.09], [-4.83, -5.58, 17.09], [-5.71, -4.31, 18.19], [-5.49, -6.97, 18.19], [-0.88, -1.27, 18.19], [-0.88, -4.31, 18.19], [-3.07, -2.79, 18.19], [-3.29, -5.45, 18.19], [-7.24, -4.18, 19.28], [-2.41, -4.18, 19.28], [0.88, -4.05, 20.38], [0.66, -1.39, 20.38], [-3.95, -7.1, 20.38], [-3.95, -4.05, 20.38], [-1.76, -5.58, 20.38], [-1.54, -2.92, 20.38], [0.01, -2.79, 21.48], [-4.83, -2.79, 21.47], [-3.29, -5.65, 22.53], [-5.52, -4.18, 22.56], [3.96, -6.85, 22.55], [-0.95, -1.57, 22.56], [-0.65, -4.19, 22.56], [-3.33, -2.69, 22.61], [-4.81, -5.56, 23.61], [-0.04, -5.55, 23.74], [-6.35, -5.53, 24.71], [-4.05, -6.97, 24.62], [-4.05, -4.26, 24.74], [-1.47, -5.22, 24.89], [-1.83, -2.73, 24.92], [0.96, -4.19, 24.59], [2.45, -4.27, 25.76], [-2.64, -4.12, 25.99], [-2.96, -5.77, 26.76], [-5.86, -4.03, 26.96], [1.33, -5.24, 26.78], [-1.4, -7.27, 7.0], [2.48, -6.6, 6.79], [-6.63, -2.89, 7.38], [-5.06, -2.87, 8.18], [2.52, -6.93, 8.45], [1.49, -5.7, 9.35], [-3.04, -0.05, 9.23], [-0.98, -6.83, 9.45], [-5.66, -1.54, 9.43], [-7.89, -0.14, 9.34], [1.56, -2.72, 9.53], [-2.48, -1.45, 10.48], [-7.17, -1.38, 10.53], [-3.96, -1.24, 11.61], [0.67, -6.98, 11.58], [-1.54, -0.18, 11.55], [-8.75, -1.25, 11.59], [-6.57, -2.79, 11.62], [-6.36, -0.1, 11.62], [0.0, -8.35, 12.71], [-0.01, -0.01, 12.69], [3.95, -7.1, 13.79], [1.76, -5.58, 13.79], [1.54, -8.24, 13.79], [-0.88, -7.1, 13.79], [-5.49, -1.39, 13.79], [-3.29, -8.24, 13.79], [2.41, -6.97, 14.89], [-4.83, -2.79, 14.89], [0.88, -6.84, 15.99], [3.07, -8.36, 15.99], [-8.78, -1.52, 15.99], [-6.37, -2.66, 15.99], [-1.76, -8.36, 15.99], [-3.95, -1.52, 15.99], [-2.41, -1.39, 17.09], [-7.24, -1.39, 17.09], [-8.12, -0.13, 18.19], [-7.9, -2.79, 18.19], [1.54, -5.45, 18.19], [-3.29, -0.13, 18.19], [-0.66, -6.97, 18.19], [-5.71, -1.27, 18.19], [-4.83, -8.36, 19.28], [-4.83, 0.0, 19.28], [3.29, -8.24, 20.38], [3.07, -5.58, 20.38], [-6.37, -2.92, 20.38], [-1.54, -8.24, 20.38], [-4.17, -1.39, 20.38], [0.88, -7.1, 20.38], [2.4, -6.98, 21.49], [-2.4, -6.96, 21.47], [-5.67, -1.53, 22.61], [-3.03, -8.35, 22.53], [-8.07, -2.63, 22.49], [1.5, -5.79, 22.62], [-3.07, -0.02, 22.61], [-0.92, -6.8, 22.64], [-7.22, -1.38, 23.65], [-2.45, -1.43, 23.7], [-8.9, -1.26, 24.45], [-6.66, -2.73, 24.86], [-6.37, -0.12, 24.8], [-3.96, -1.29, 24.89], [0.5, -6.95, 24.91], [-1.57, -0.18, 24.79], [-4.75, -8.34, 25.65], [-4.84, -0.08, 26.01], [-6.01, -1.05, 27.11], [-8.54, -0.86, 26.8], [4.09, -7.24, 26.8], [-4.15, -3.75, 45.05], [-3.46, -1.75, 44.52], [-5.53, -2.15, 42.76], [-3.46, -1.75, 41.0], [-4.15, -3.74, 40.51], [-3.46, -1.75, 38.91], [-4.15, -3.74, 38.42], [-5.53, -2.15, 36.65], [-4.15, -3.74, 34.89], [-3.46, -1.75, 34.39], [-4.16, -3.71, 32.8], [-3.45, -1.74, 32.3], [-5.5, -2.11, 30.27], [-3.09, -1.57, 28.57], [-3.0, -3.3, 27.55], [-1.39, -1.36, 45.05], [4.13, -7.73, 44.52], [2.06, -8.12, 42.76], [4.13, -7.72, 41.0], [-1.39, -1.35, 40.51], [4.13, -7.72, 38.91], [-1.39, -1.35, 38.42], [2.06, -8.12, 36.65], [-1.39, -1.35, 34.89], [4.13, -7.73, 34.39], [-1.41, -1.35, 32.82], [4.13, -7.72, 32.33], [2.06, -8.13, 30.56], [4.17, -7.6, 28.87], [-1.18, -1.26, 28.28], [-0.7, -4.94, 45.05], [-0.01, -2.95, 44.52], [-2.08, -3.34, 42.76], [-0.01, -2.94, 41.0], [-0.7, -4.94, 40.51], [-0.01, -2.94, 38.91], [-0.7, -4.94, 38.42], [-2.08, -3.34, 36.65], [-0.7, -4.94, 34.89], [-0.01, -2.95, 34.39], [-0.72, -4.95, 32.81], [-0.03, -2.95, 32.33], [-2.12, -3.35, 30.56], [-0.19, -3.05, 28.84], [-0.69, -4.98, 28.3], [-3.46, -7.33, 45.05], [-2.77, -5.34, 44.52], [-4.84, -5.73, 42.76], [-2.77, -5.33, 41.0], [-3.46, -7.33, 40.51], [-2.77, -5.33, 38.91], [-3.46, -7.33, 38.42], [-4.84, -5.73, 36.65], [-3.46, -7.33, 34.89], [-2.77, -5.34, 34.39], [-3.44, -7.32, 32.79], [-2.76, -5.33, 32.32], [-4.76, -5.62, 30.55], [-2.59, -5.54, 28.81], [-3.46, -7.41, 28.56], [-7.6, -2.55, 45.05], [-6.91, -0.56, 44.52], [-8.98, -0.95, 42.76], [-6.91, -0.55, 41.0], [-7.6, -2.55, 40.51], [-6.91, -0.55, 38.91], [-7.6, -2.55, 38.42], [-8.98, -0.96, 36.65], [-7.6, -2.55, 34.89], [-6.91, -0.56, 34.39], [-7.55, -2.54, 32.8], [-6.91, -0.55, 32.3], [-9.02, -1.01, 30.66], [-7.38, -0.81, 28.67], [-7.92, -2.81, 28.31], [2.75, -6.13, 45.05], [-6.22, -4.14, 44.52], [1.37, -4.54, 42.76], [-6.22, -4.14, 41.0], [2.75, -6.13, 40.51], [-6.22, -4.14, 38.91], [2.75, -6.13, 38.42], [1.37, -4.54, 36.65], [2.75, -6.13, 34.89], [-6.22, -4.14, 34.39], [2.77, -6.13, 32.8], [-6.21, -4.14, 32.34], [1.29, -4.54, 30.67], [-6.5, -4.13, 28.96], [2.82, -6.05, 28.62], [-4.84, -0.16, 45.05], [0.68, -6.53, 44.52], [-1.39, -6.93, 42.76], [0.68, -6.53, 41.0], [-4.84, -0.16, 40.51], [0.68, -6.53, 38.91], [-4.84, -0.16, 38.42], [-1.39, -6.93, 36.65], [-4.84, -0.16, 34.89], [0.68, -6.53, 34.39], [-4.85, -0.19, 32.79], [0.67, -6.55, 32.3], [-1.28, -7.02, 30.49], [0.87, -6.39, 28.65], [0.95, -8.16, 27.53]], "largest_force_eV_per_A": 0.034}, "notes_on_the_results": {"warnings": ["GaF₃'s bare levels, and so the dipole, are those of its partly filled plane, and may be far from a real surface's. So may the line-up, where the crystals hardly bond.", "The joined cell has rearranged, moving an atom of F in GaF₃ by 2.3 Å and an atom of O in Sc₂O₂S by 1.4 Å, and another search could end elsewhere.", "Alone, the slab of GaF₃ has rearranged, moving an atom of F by 2.3 Å. Its bare levels are that slab's, and the work is measured against it.", "The calculated cell of GaF₃ differs in shape from its measured one by over 5%, so the fit and the strains may not be the real crystal's.", "The method joins the film to the table's slab again only where under 0.5 J/m² of work is left, so this joined cell is the search's own, and may not be the lowest. A lower one would have a higher work, and could have another line-up and dipole.", "The comparison with measurements had each search's own bare slabs and joined cell, so it doesn't test a work that is found this way."]}, "run_times": ["structure search with the learned potential PET-MAD and D3 (249 atoms): 2,334 s on 16 vCPUs (AMD EPYC).", "r²SCAN+rVV10 potentials and edges of a bulk crystal in our DFT code, 2 runs (8 to 10 atoms): 7 s each on 16 vCPUs (AMD EPYC, Intel Xeon).", "HSE06 band edges of a bulk crystal in our DFT code, 2 runs (8 to 10 atoms): 10 to 15 s each on 16 vCPUs (AMD EPYC, Intel Xeon).", "r²SCAN+rVV10 relaxation of a slab in our DFT code, 5 runs (105 to 249 atoms): 34 to 1,914 s each on 16 vCPUs (Intel Xeon).", "r²SCAN+rVV10 single point of a slab in our DFT code, 2 runs (249 atoms): 311 to 319 s each on 60 vCPUs (Intel Xeon).", "r²SCAN+rVV10 single point of a slab in our DFT code, 3 runs (105 to 144 atoms): 48 to 286 s each on 16 vCPUs (Intel Xeon).", "r²SCAN+rVV10 single point of the table's slab in our DFT code (144 atoms): 486 s on 16 vCPUs (Intel Xeon).", "HSE06 band edges of GaF₃, at listed points and over the zone, in our DFT code (8 atoms): 14 s on 16 vCPUs (AMD EPYC).", "HSE06 band edges of Sc₂O₂S, at listed points and over the zone, in our DFT code (10 atoms): 13 s on 16 vCPUs (AMD EPYC)."]}